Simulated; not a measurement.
{"formula": "La5YTe6", "space_group": "C2/m", "property": "band gap", "method": {"name": "HSE06, without phonons or spin–orbit coupling", "program": "dft", "known_error": "In our tests HSE06 closed several narrow gaps, of up to 0.3 eV, and an optical one of 0.75 eV. A zero can also be false where the real crystal has a lower symmetry."}, "notes": ["The calculation keeps the crystal's symmetry, so it could miss a gap that needs orbitals or charges to order, or atoms to pair."], "structure": {"cell": {"a": 7.845, "b": 13.577, "c": 7.859, "beta": 109.4}, "sites": [["La", "2a", 0, 0, 0], ["La", "4g", 0, 0.3272, 0], ["La", "4h", 0, 0.1658, 0.5], ["Y", "2d", 0, 0.5, 0.5], ["Te", "4i", 0.2607, 0, 0.7484], ["Te", "8j", 0.2415, 0.3385, 0.7418]], "relaxed_in": "r²SCAN+rVV10", "starting_structure": "a calculated one from the Alexandria database"}, "values": {"band_gap_eV": 0.0, "band_gap_with_spin_orbit_eV": null}, "ground_state": {"method": "r²SCAN+rVV10", "program": "dft", "energy_above_hull_meV_per_atom": 9, "band_gap_eV": 0.0, "band_gap_with_spin_orbit_eV": 0.0, "magnetic_order": "none"}, "notes_on_the_results": {"notes": ["HSE06 with spin–orbit coupling wasn't run, since so plain a metal would have no gap with it either."]}, "run_times": {"this_property": ["HSE06 single point with band energies (12 atoms, 36 k-points, bands at 11 k-points): 39 s on 16 vCPUs (AMD EPYC)."]}}